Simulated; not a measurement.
{"formula": "BaLaCuTeS2", "space_group": "Cmcm", "property": "Seebeck coefficient against doping and temperature", "of": {"carriers": "holes"}, "method": {"name": "Boltzmann equation at a constant relaxation time, on r²SCAN's bands with spin–orbit coupling and without rVV10", "program": "The DFT code and BoltzTraP2 26.3.1", "known_error": "In our only tests with gaps over 1 eV in r²SCAN, on three oxides and TiCoSb, whose gaps reach 2.2 eV, it fell short of all 14 measured coefficients, typically by a third. Our checks add no k-points between the lines that a note describes, so a value can occasionally be off by several times what they show, above all where many bands cross near an edge, as in a supercell."}, "notes": ["Each mass is that of one parabolic band with as many holes and the same conductivity or Seebeck coefficient.", "While one sign of carrier conducts, the coefficient depends on how the relaxation time changes with energy, and not on its length. The second set of values has scattering in proportion to the density of states, which in doped crystals missed measurements by more, nearly always falling short, and sometimes had the wrong sign.", "The highest power factor is sought among the dopings of 10¹⁷ to 10²¹ per cm³ that give the coefficient the carriers' own sign, and leave the Fermi level within 0.5 eV of the gap.", "Doping only moves the Fermi level in the static crystal's bands, which is crude at 10²¹ per cm³. Phonon drag and polarons are left out, and whether the crystal can be so doped or so heated isn't calculated.", "The remaining notes are on the crystal's structure and ground state.", "r²SCAN+rVV10 puts Cu's and Ag's filled d levels too high, so such a compound's gap is typically 0.6 to 1.1 eV too narrow, and can close."], "caution": "Some of these results are doubtful; see the notes after them.", "values": {"net_doping_per_cm3": [1e+18, 1e+19, 1e+20, 1e+21], "seebeck_coefficient_microvolt_per_K": {"300 K": [543, 346, 160, 27], "600 K": [618, 420, 225, 63], "900 K": [647, 466, 270, 98]}, "seebeck_coefficient_with_scattering_by_density_of_states_microvolt_per_K": {"300 K": [487, 293, 127, -3], "600 K": [578, 380, 188, 13], "900 K": [584, 422, 226, 39]}, "seebeck_coefficient_by_axis_microvolt_per_K": {"a": {"300 K": [545, 349, 162, 29], "600 K": [621, 423, 228, 64], "900 K": [654, 468, 272, 97]}, "b": {"300 K": [450, 252, 60, null], "600 K": [535, 338, 150, null], "900 K": [288, 486, 320, 299]}, "c": {"300 K": [539, 342, 153, 16], "600 K": [605, 407, 210, 52], "900 K": [624, 451, 255, 90]}}, "conductivity_over_relaxation_time_1e18_per_ohm_m_s": {"300 K": [0.037, 0.37, 3.5, 21], "600 K": [0.031, 0.31, 2.9, 20], "900 K": [0.026, 0.25, 2.4, 18]}, "conductivity_over_relaxation_time_by_axis_1e18_per_ohm_m_s": {"a": {"300 K": [0.088, 0.88, 8.4, 56], "600 K": [0.076, 0.75, 7.3, 51], "900 K": [0.064, 0.63, 6.1, 45]}, "b": {"300 K": [0.0015, 0.014, 0.074, null], "600 K": [0.00058, 0.0056, 0.042, null], "900 K": [0.00051, 0.0039, 0.035, 0.32]}, "c": {"300 K": [0.021, 0.21, 1.9, 8.3], "600 K": [0.016, 0.16, 1.5, 8.2], "900 K": [0.013, 0.12, 1.2, 7.5]}}, "undoped_seebeck_coefficient_microvolt_per_K": {"600 K": -89, "900 K": -123}, "undoped_seebeck_coefficient_with_scattering_by_density_of_states_microvolt_per_K": {"600 K": -524, "900 K": -402}, "undoped_seebeck_coefficient_by_axis_microvolt_per_K": {"a": {"600 K": 110, "900 K": 24}, "b": {"600 K": -1089, "900 K": -777}, "c": {"600 K": -305, "900 K": -302}}, "undoped_conductivity_over_relaxation_time_1e18_per_ohm_m_s": {"600 K": 6.7e-05, "900 K": 0.0052}, "undoped_conductivity_over_relaxation_time_by_axis_1e18_per_ohm_m_s": {"a": {"600 K": 0.00014, "900 K": 0.011}, "b": {"600 K": 1.8e-05, "900 K": 0.0015}, "c": {"600 K": 4.4e-05, "900 K": 0.0034}}, "undoped_carriers_of_each_sign_per_cm3": {"600 K": 980000000000000.0, "900 K": 8.4e+16}, "fermi_level_below_the_valence_band_top_eV": {"300 K": [-0.1, -0.04, 0.04, 0.23], "600 K": [-0.25, -0.13, 0.0, 0.21], "900 K": [-0.43, -0.25, -0.07, 0.18]}, "conductivity_mass_in_electron_masses": {"300 K": [0.76, 0.77, 0.81, 1.3], "600 K": [0.91, 0.92, 0.96, 1.4], "900 K": [1.1, 1.1, 1.2, 1.6]}, "seebeck_mass_in_electron_masses": {"300 K": [1.5, 1.5, 1.4, 0.91], "600 K": [1.3, 1.3, 1.3, 1.1], "900 K": [1.2, 1.2, 1.2, 1.2]}, "highest_power_factor_over_relaxation_time_1e10_W_per_m_K2_s": {"300 K": 8.8, "600 K": 16, "900 K": 22}, "doping_at_that_power_factor_per_cm3": {"300 K": 1e+20, "600 K": 2e+20, "900 K": 3e+20}, "seebeck_coefficient_at_that_power_factor_microvolt_per_K": {"300 K": 162, "600 K": 175, "900 K": 176}, "gap_of_these_bands_eV": 1.18}, "structure": {"cell": {"a": 4.226, "b": 14.329, "c": 11.583}, "sites": [["Ba", "4c", 0, 0.2204, 0.25], ["La", "4a", 0, 0, 0], ["Cu", "4c", 0, 0.5228, 0.25], ["Te", "4c", 0, 0.9098, 0.25], ["S", "8f", 0, 0.3813, 0.587]], "relaxed_in": "r²SCAN+rVV10", "starting_structure": "a calculated one from the Open Quantum Materials Database"}, "ground_state": {"method": "r²SCAN+rVV10", "program": "dft", "energy_above_hull_meV_per_atom": 66, "magnetic_order": "none"}, "notes_on_the_results": {"notes": ["The undoped crystal's own electrons and holes change the coefficient by 10 μV/K or more up to 10¹⁸ per cm³ at 900 K, and the second set's often at heavier doping and lower temperature too. Those values hang on the gap, and on giving electrons and holes the same relaxation time. r²SCAN usually makes a gap too narrow. HSE06 gives these bands a gap of 1.60 eV.", "The bands have a gap of 1.18 eV, against a gap of 1.22 eV without spin–orbit coupling. r²SCAN puts empty f bands too low and filled ones too high, so these results would be unreliable if the narrow f bands of La lay near a band edge, which this calculation doesn't tell.", "Within 0.3 eV of their top, the valence bands have maxima at Γ (one valley).", "The sums count the calculated bands' states within 1.2 eV of the band edges, with BoltzTraP2's limit on the Fermi function's argument (fd._FD_XMAX) set to 60. For the second set, our script finds the mean squared velocity at each energy in bins of 0.005 meV, on up to eight randomly shifted k-meshes.", "BoltzTraP2 interpolated the bands from 549 k-points that symmetry leaves distinct, and misses further points near the edges by about 1 meV. The crystal's lattice planes lie up to 11.6 Å apart, so each k-point near a band edge was put on a line of 16 across the zone, at right angles to those planes. As a check, the sums were repeated with lines of half as many, and with a Fourier series that is smoother from one line to the next, each time with other random shifts. That changes the given tables of Seebeck coefficients and conductivities by 5% or less, with a coefficient's size taken as at least 86 μV/K and at most 500. Any that it changes by over 5%, or doesn't give, is null, as is an axis's coefficient wherever its conductivity is. So is any mass or power factor that rests on one, or itself changes by over 10%, or whose best doping isn't settled.", "The undoped values hang on the gap, and the coefficient above all on the assumption that electrons and holes have the same relaxation time. At 600 and 900 K they hold only for a perfect crystal, since a real one's defects can outnumber so few carriers. At 300 K so few carriers cross the gap that they aren't given.", "The values without an axis are for grains of all orientations side by side. It can conduct under 5% as well along b as it does at best, so the coefficient there is of little use, and a few carriers of the other sign can set it."]}, "run_times": {"this_property": ["r²SCAN single point, 2 runs (12 atoms): 12 s (24 k-points) and 21 s (108 k-points) on 4 vCPUs (AMD EPYC).", "r²SCAN single point with band energies (12 atoms, 24 k-points, bands at 57 k-points): 13 s on 16 vCPUs (AMD EPYC).", "r²SCAN single point with band energies (12 atoms, 24 k-points, bands at 8 k-points): 15 s on 4 vCPUs (AMD EPYC).", "r²SCAN+SOC single point with band energies, 3 runs (12 atoms, 24 k-points): from 29 s (bands at 30 k-points) to 90 s (bands at 90 k-points) on 16 vCPUs (Intel Xeon), summing to 2.8 min.", "r²SCAN+SOC single point with band energies, 2 runs (12 atoms, 24 k-points): 3.5 min (bands at 196 k-points) and 4.0 min (bands at 195 k-points) on 16 vCPUs (Intel Xeon).", "BoltzTraP2, band interpolation and Boltzmann transport, 3 runs (12 atoms, 9 bands): from 19 s (288 irreducible k-points) to 24 s (549 irreducible k-points) on 4 vCPUs (AMD EPYC), summing to 64 s.", "BoltzTraP2, band interpolation and search for valleys (12 atoms, 9 bands, 164 irreducible k-points): 2 s on 4 vCPUs (Intel Xeon).", "Together these used 2.9 vCPU-hours."]}}